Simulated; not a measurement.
{"formula": "Ag6(AsF6)F6", "space_group": "R-3", "property": "relaxed structure and formation energy", "method": {"name": "r²SCAN", "program": "dft", "known_error": "On oxides and halides in our tests, it missed measured formation enthalpies by 0.07 eV per atom and volumes by 1% on average. Its competing phases and elements may have used one too. Put on one zero, their energies agreed within 0.13 meV per atom in nine of ten, but about one magnetic run in fifty ended in another state."}, "notes": ["A learned potential took the relaxation's first steps, and DFT finished it. No distortion of lower symmetry was looked for, except any that an order of spins or orbitals brings, so the crystal may be unstable against one.", "The hull is built from a list of measured and predicted phases of these elements, in the same method. Most of those were relaxed by a learned potential and then loosely by DFT, which in a few left the potential's cell as it was.", "In our tests the cohesive energies of 22 transition metals missed by 0.4 eV per atom on average, and a compound carries its elements' errors in proportion.", "The states at the Fermi level are averaged over about 0.1 eV.", "A label such as F1 counts that element's sites, in the structure's order.", "The formation energy is relative to fcc Ag, black As (not its usual form) and F₂ molecules.", "Our list of phases has no other structure of this formula, so none was compared.", "Without a U, r²SCAN can turn an insulating oxide or halide with moments into a metal.", "r²SCAN can give a metal moments that are too large, or that the real one lacks, and can choose the wrong order."], "caution": "Some of these results are doubtful; see the notes after them.", "values": {"formation_energy_eV_per_atom": -1.544, "energy_above_hull_meV_per_atom": 32, "cohesive_energy_eV_per_atom": 3.16, "band_gap_eV": 0.0, "states_at_fermi_level_per_eV_per_atom": 0.36, "unenhanced_sommerfeld_coefficient_mJ_per_K2_per_mol_of_atoms": 0.85, "density_g_per_cm3": 5.35, "volume_Å3_per_atom": 15.52, "magnetic_order": "ferromagnetic", "kind_of_order_is_decided_in_this_method": false, "net_moment_μB_per_formula_unit": 1.0, "dimensions_of_bonding": 3, "is_polar": false, "nearest_neighbours_Å": {"As–F": 1.75, "Ag–F": 2.19}, "neighbours": {"Ag": "6 F at 2.19 to 2.87 Å [1 more F at 2.97 Å]", "As": "6 F at 1.75 Å [AsF₆ octahedron]", "F1": "4 Ag at 2.19 to 2.45 Å", "F2": "1 As at 1.75 Å and 2 Ag at 2.72 and 2.87 Å"}, "shortest_distances_of_other_pairs_Å": {"Ag–Ag": 3.6}, "lowest_mixture_of_other_formulas": [{"formula": "AgAsF6", "space_group": "R-3", "share_of_atoms": 0.421, "formation_energy_eV_per_atom": -2.079, "structure_is_from": "Alexandria"}, {"formula": "Ag3F4", "space_group": "I-42d", "share_of_atoms": 0.368, "formation_energy_eV_per_atom": -1.241, "structure_is_by_analogy": true}, {"formula": "AgF", "space_group": "P6_3/mmc", "share_of_atoms": 0.21, "formation_energy_eV_per_atom": -1.159, "structure_is_from": "our own calculations"}], "energy_above_that_mixture_meV_per_atom": 32}, "structure": {"cell": {"a": 10.173, "c": 9.873}, "sites": [["Ag", "18f", 0.0333, 0.2406, 0.6414], ["As", "3a", 0, 0, 0], ["F", "18f", 0.0171, 0.2323, 0.3939], ["F", "18f", 0.0594, 0.1603, 0.8982]], "relaxed_in": "r²SCAN", "before_relaxation": {"source": "a calculated one from the Open Quantum Materials Database", "space_group": "R-3", "cell": {"a": 10.038, "c": 9.637}, "sites": [["Ag", "18f", 0.0369, 0.2434, 0.6458], ["As", "3a", 0, 0, 0], ["F", "18f", 0.0202, 0.2318, 0.3955], ["F", "18f", 0.0615, 0.166, 0.8929]]}}, "notes_on_the_results": {"notes": ["Through its 6 F, Ag shares edges with 4 Ag, and corners with 6 Ag (Ag–F–Ag 111 to 124°) and 2 As. Through its 6 F, As shares corners with 12 Ag.", "The AgF in the mixture lies 20 meV per atom below a measured form, which is in space group Fm-3m (COD 9008598).", "The relaxed crystal is itself among the listed phases, one from OQMD.", "The magnetic order is undecided, since a rougher run with opposed spins, which are slight within the atomic spheres, ended near or below parallel spins and wasn't followed up.", "Its Fermi level lies about 0.2 eV below a gap of about 1.2 eV, with 1 hole between them for every 19 atoms."]}, "run_times": {"relaxation_and_ground_state": ["The learned potential PET-MAD, first guess at the structure, which DFT may not use (19 atoms): 9 s on 4 vCPUs (AMD EPYC).", "r²SCAN single point, 2 runs (19 atoms): 14 s (100 k-points, light settings) and 22 s (54 k-points, spin-polarised) on 4 vCPUs (AMD EPYC).", "r²SCAN single point, 6 runs (spin-polarised, light settings): from 10 s (19 atoms, 100 k-points) to 22 s (38 atoms, 50 k-points) on 16 vCPUs (AMD EPYC), summing to 92 s.", "r²SCAN relaxation, 3 runs (19 atoms): from 21 s (320 k-points, 4 steps) to 29 s (320 k-points, spin-polarised, 2 steps) on 16 vCPUs (AMD EPYC), summing to 79 s.", "r²SCAN single point with band energies, 2 runs (19 atoms, 320 k-points, spin-polarised): 27 s (bands at 3 k-points) and 42 s (bands at 138 k-points) on 16 vCPUs (AMD EPYC).", "Together these used 67 vCPU-minutes."]}}